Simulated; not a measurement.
{"formula": "Cr3C2", "space_group": "Pnma", "property": "surface energy and work function", "of": {"face": "(0 0 1)", "terminations": ["Cr, with Cr at 0.32 Å and C at 0.59 Å beneath it as cut", "C, with Cr at 0.24 Å and Cr at 0.77 Å beneath it as cut"]}, "method": {"name": "r²SCAN on a slab", "program": "dft", "known_error": "In our r²SCAN tests on four faces of Fe and Ni, work functions were 0.25 to 1.0 eV too low, and Fe's mean surface energy matched measurement; other magnets' are untested."}, "notes": ["The slab was started in the crystal's magnetic order, and no other was tried at the face.", "The surface stress is rough: in our test on one face of a metal, it went from 0.8 to 1.9 N/m with the mesh and the thickness.", "The moments are sizes, for each element's outermost atoms, however deep those lie. Each is within a sphere whose radius is about 0.4 of its atom's shortest bond, so a change in that bond at the face changes the value by that alone.", "The cut breaks 38.7 Cr–Cr (2.51 to 2.71 Å) and 32.3 Cr–C (2.10 to 2.67 Å) bonds per nm², for the two new faces together.", "The slab's two sides differ, so its energy and stress are their means, and any pair of numbers is in the order of the terminations.", "The slab is bare and stoichiometric. A learned potential (PET-OMat) chose its cut and starting positions, from which r²SCAN relaxed it, with its middle held. A reconstruction may have been missed, and no other thickness was tried.", "The remaining notes are on the crystal's structure and ground state.", "r²SCAN can give a metal moments that are too large, or that the real one lacks, and can choose the wrong order."], "caution": "The crystal's structure or ground state is in some doubt; see the notes after the results.", "structure": {"cell": {"a": 5.543, "b": 2.795, "c": 11.504}, "sites": [["Cr", "4c", 0.0233, 0.25, 0.0971], ["Cr", "4c", 0.181, 0.25, 0.7269], ["Cr", "4c", 0.3674, 0.25, 0.9303], ["C", "4c", 0.0982, 0.25, 0.294], ["C", "4c", 0.2338, 0.25, 0.5461]], "relaxed_in": "r²SCAN", "starting_structure": "a measured one from the Crystallography Open Database", "slab": {"atoms": 20, "thickness_A": 11.5, "surface_cell": {"a": 2.8, "b": 5.54, "gamma": 90.0}}}, "values": {"mean_surface_energy_J_per_m2": 2.32, "work_function_eV": [4.58, 4.12], "mean_tensile_surface_stress_averaged_over_directions_N_per_m": 0.3, "outer_atoms_move_out_from_slab_middle_A": [{"Cr": 0.04}, {"C": -0.28}], "moment_within_spheres_of_topmost_atoms_μB": [{"Cr": 2.34}, {"Cr": 0.78}], "their_moment_within_spheres_in_the_crystal_μB": [{"Cr": 1.64}, {"Cr": 0.7}]}, "ground_state": {"method": "r²SCAN", "program": "dft", "energy_above_hull_meV_per_atom": 0, "magnetic_order": "antiferromagnetic"}, "notes_on_the_results": {"notes": ["The remaining notes are on the crystal's structure and ground state.", "Learned potentials relaxed some other structures of this formula and put them higher, and DFT didn't calculate them, so one may still be lower."]}, "run_times": {"this_property": ["The learned potential PET-OMat, first guess at the structure, which DFT may not use (20 atoms): 9 s on 4 vCPUs (Intel Xeon).", "The learned potential PET-OMat, screening and relaxations of candidate slabs, 4 runs: from 45 s (at most 96 atoms, 1 face) to 2.3 min (at most 140 atoms, 6 faces) on 16 vCPUs (Intel Xeon), summing to 6.5 min.", "r²SCAN relaxation in a fixed cell, 2 runs (spin-polarised, cell with vacuum): 14 min (20 atoms, 91 k-points, 12 steps) and 42 min (60 atoms, 39 k-points, 8 steps) on 16 vCPUs.", "r²SCAN relaxation in a fixed cell (40 atoms, 52 k-points, spin-polarised, cell with vacuum, 14 steps): 1.8 h on 32 vCPUs (AMD EPYC).", "r²SCAN single point, 6 runs (spin-polarised): from 3.4 min (20 atoms, 1,200 k-points) to 29 min (60 atoms, 100 k-points, cell with vacuum) on 16 vCPUs, summing to 67 min.", "r²SCAN relaxation in a fixed cell, with its SCF unconverged (40 atoms, 52 k-points, spin-polarised, cell with vacuum): 12 min on 16 vCPUs (AMD EPYC).", "Together these used 94 vCPU-hours.", "These runs were for 3 cuts of its faces together."]}}